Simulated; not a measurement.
{"formula": "C14H8O2", "space_group": "P2_1/c", "property": "orbital make-up of the electronic states", "method": {"name": "r²SCAN+rVV10, with Löwdin's projections of the states", "program": "our DFT code", "known_error": "In our tests on 61 crystals, our DFT code and VASP agreed within 0.05 eV on a centre and 1 point on a share nine times in ten, but another choice of orbitals often changes a share by 10 to 60% of itself, and typically moves a centre by 0.1 eV, or by 0.3 for an early metal's d and 0.7 for a metal's p."}, "notes": ["Our DFT code projects the states on free atoms' orbitals, made orthogonal by Löwdin's method, and our own script averages over energy, so counts and shares are approximate.", "A shell's centre is the mean energy of the middle 80% of its filled states, over all its element's atoms, and its marks are the means around their 10% and 90% points. Its count includes its share of the bonds, so a formally empty shell has one too.", "Energies are from the valence-band top, and states are counted down to −12 eV. A shell may have gaps between its marks, so its centre is a mean and needn't be a level. Weight in a distant band can pull a mark far out, and the centre too.", "The shares of the highest filled and the lowest empty state are means over any states that are degenerate with them. Those within 0.3 eV can differ, since a flatter band nearby can outweigh that state.", "The rest of the states lies in shells that aren't named, such as most elements' outer s, or in no orbital, as between the atoms.", "The remaining notes are on the crystal's structure and ground state.", "In a crystal of molecules, the gap in r²SCAN+rVV10 was typically 35 to 45% narrower than by G₀W₀ in our tests."], "caution": "Some of these results are doubtful; see the notes after them.", "values": {"filled_shells": {"C 2p": {"electrons_per_atom": 2.5, "centre_eV": -5.96, "lower_mark_eV": -9.6, "upper_mark_eV": -2.1}, "H 1s": {"electrons_per_atom": 0.6, "centre_eV": -7.18, "lower_mark_eV": -10.0, "upper_mark_eV": -4.8}, "O 2p": {"electrons_per_atom": 3.9, "centre_eV": -6.48, "lower_mark_eV": -9.7, "upper_mark_eV": -2.9}}, "shares_within_0.3_eV_of_the_valence_band_top_percent": {"C 2p": 80, "O 2p": 18, "the rest": 1}, "shares_within_0.3_eV_of_the_conduction_band_bottom_percent": {"C 2p": 89, "O 2p": 5, "H 1s": 1, "the rest": 5}, "shares_of_the_highest_filled_state_percent": {"C 2p": 84, "O 2p": 15, "the rest": 1}, "shares_of_the_lowest_empty_state_percent": {"C 2p": 84, "O 2p": 7, "H 1s": 1, "the rest": 7}}, "structure": {"cell": {"a": 8.788, "b": 3.775, "c": 15.507, "beta": 121.78}, "sites": [["C", "4e", 0.0134, 0.2288, 0.1116], ["C", "4e", 0.0572, 0.5615, 0.484], ["C", "4e", 0.1175, 0.6553, 0.865], ["C", "4e", 0.1968, 0.2299, 0.6737], ["C", "4e", 0.243, 0.5119, 0.55], ["C", "4e", 0.2922, 0.7101, 0.9307], ["C", "4e", 0.3124, 0.1513, 0.1427], ["H", "4e", 0.0772, 0.5221, 0.7944], ["H", "4e", 0.2518, 0.0995, 0.7466], ["H", "4e", 0.3976, 0.6312, 0.9185], ["H", "4e", 0.4559, 0.1882, 0.1909], ["O", "4e", 0.3607, 0.6285, 0.5228]], "relaxed_in": "r²SCAN+rVV10", "starting_structure": "a measured one from the Crystallography Open Database"}, "ground_state": {"method": "r²SCAN+rVV10", "program": "our DFT code", "energy_above_hull_meV_per_atom": 253, "magnetic_order": "none"}, "notes_on_the_results": {"notes": ["What a shell has below the lowest energy that is counted, as in the 2s bands of N, O and F, is left out, so its count can be short. That limit may run through a band here, so the marks and centres of H 1s may depend on it.", "The remaining notes are on the crystal's structure and ground state.", "Its volume ends 8% smaller than in the measured structure from which it began. The calculation leaves out thermal and zero-point expansion.", "Another structure of this formula, one from the Materials Project in space group P2_1/c too, made of separate C₁₄H₈O₂ molecules whose atoms are bonded differently, lies 43 meV per atom below the crystal."]}, "run_times": {"this_property": ["Our DFT code, r²SCAN+rVV10 single point with density of states (48 atoms, 63 k-points, 525-point k-mesh for the density of states): 86 s on 16 vCPUs (AMD EPYC)."]}}